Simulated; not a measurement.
{"formula": "CaHfTi2O7", "space_group": "P-1", "property": "point defect", "of": {"defect": "interstitial H"}, "method": {"name": "r²SCAN supercell at one k-point, searched from several starting structures in PBEsol, corrected for its size, and set against HSE06's band edges", "program": "VASP 6.6.1, with our DFT code for the band edges and the permittivity, and pydefect 0.10.1 for the correction", "known_error": "Hydrogen's levels were 0.07 eV from measured ones on average in eight semiconductors, though in wide gaps it came out deep where a shallow state is also seen; formation energies were 0.5 eV off for Schottky and Frenkel pairs, nearly all in halides, and a like calculation of neutral oxygen vacancies was 0.8 eV off."}, "notes": ["Charges from +1 to −1 were calculated, in a supercell of 132 atoms whose images lie 12.4 Å apart. There, at one mean-value k-point, away from Γ, VASP relaxed eleven defect structures with PBEsol, and then, with r²SCAN, the best at each charge that the defect held. A relaxation stops, often at its first step in the second functional, once it is predicted to gain under 4 meV more in the first or 8 meV in the second, and that gain is counted. One that runs out of steps may have up to 50 meV left. The size correction (after Kumagai and Oba) uses a static permittivity of 37 to 56 by axis.", "Only its likeliest places were calculated, so a lower one may have been missed. Only the nearest neighbours are listed, so longer bonds may be left out. In such a compound of Ti, HSE06's gap may be too wide as well as too narrow, and the levels' depths err with it. The edges' error also passes into the formation energies of charged states, and of those with a shallow or localised carrier.", "The remaining notes are on the crystal's structure and ground state.", "In a wide-gap oxide of Ti, V, Nb, Ta, Mo or W, the gap in r²SCAN is typically 0 to 15% below the measured edge of absorption, by our tests."], "caution": "Some of these results are doubtful; see the notes after them.", "structure": {"cell": {"a": 7.188, "b": 7.216, "c": 11.335, "alpha": 81.03, "beta": 80.87, "gamma": 60.64}, "sites": [["Ca", "2i", 0.0002, 0.2451, 0.0095], ["Ca", "2i", 0.2527, 0.4995, 0.4998], ["Hf", "2i", 0.2544, 0.9989, 0.4756], ["Hf", "2i", 0.4993, 0.7551, 0.9739], ["Ti", "2i", 0.0838, 0.4774, 0.2531], ["Ti", "2i", 0.1272, 0.8768, 0.2454], ["Ti", "2i", 0.3589, 0.6341, 0.7475], ["Ti", "2i", 0.374, 0.1287, 0.7515], ["O", "2i", 0.0381, 0.882, 0.4178], ["O", "2i", 0.0666, 0.2226, 0.7858], ["O", "2i", 0.0775, 0.838, 0.7825], ["O", "2i", 0.1111, 0.3256, 0.4015], ["O", "2i", 0.1655, 0.3927, 0.1032], ["O", "2i", 0.2111, 0.8764, 0.0706], ["O", "2i", 0.2444, 0.4458, 0.7219], ["O", "2i", 0.2991, 0.5553, 0.2784], ["O", "2i", 0.3397, 0.9248, 0.2933], ["O", "2i", 0.3774, 0.1166, 0.5823], ["O", "2i", 0.3798, 0.705, 0.5734], ["O", "2i", 0.3808, 0.1247, 0.9207], ["O", "2i", 0.3841, 0.5344, 0.9163], ["O", "2i", 0.4438, 0.8353, 0.792]], "relaxed_in": "r²SCAN", "starting_structure": "a guess, made by putting other elements into another crystal's structure, and relaxing or resizing it with learned potentials"}, "values": {"host_band_gap_eV": 4.63, "stable_charges": [1, -1], "further_charges_may_be_stable": true, "transition_levels": [{"charges": "+1/-1", "above_valence_band_eV": 3.85, "below_conduction_band_eV": 0.78}], "formation_energy_with_fermi_level_at_valence_band_top_eV": {"+1": -1.99, "-1": 5.72}, "formation_energy_with_fermi_level_in_mid_gap_eV": 0.33, "growth_for_these_energies": {"favours_the_defect": "most", "chemical_potentials_from_elements_at_0_K_eV": {"H": -0.71}, "in_equilibrium_with": ["H₂ gas at 1000 K and 1 bar"]}}, "ground_state": {"method": "r²SCAN", "program": "our DFT code", "energy_above_hull_meV_per_atom": 0, "magnetic_order": "none"}, "notes_on_the_results": {"notes": ["Aligned by the mean electrostatic potential, HSE06's valence-band top lies 0.68 eV below r²SCAN's, and its conduction-band bottom 0.56 eV above r²SCAN's, whose gap is 3.39 eV with the supercell's settings. These values leave out spin–orbit coupling, which hardly changes the ground state's gap. Unless it is said below, a deep level stays put while those edges move, so its depth changes by that edge's shift.", "The level (+1/−1) takes more than one electron at once, but there the charge 0 lies 0.06 eV higher with its electron self-trapped (and its self-interaction taken out), so near that a negative U isn't shown.", "At a charge of +1, it has 1 O at 0.98 Å. At a charge of −1, it has 1 Ti at 1.75 Å and 2 Ca at 2.22 Å.", "The following capture's numbers are only for information, and aren't settled, since one of its two states is never stable. At a charge of 0 the defect can capture a hole from the valence-band top, which frees 3.91 eV. The atoms then move, by 1.3 amu^½ Å in mass-weighted distance, and give 0.75 eV to phonons, so the emission peaks at 3.16 eV. Of that relaxation, 0.28 eV is the correction for the cell's size, mostly for the ions' polarisation beyond it. The motion and its forces are only those within the cell. By the forces that set off that motion, the phonons' mean energy is 84 meV, and so the Huang–Rhys factor is 9.0. That makes the band 0.59 eV wide at half its height in the cold, and 0.61 eV at 300 K. The two states' parabolas cross 3.3 eV up, which is the classical barrier to capture without light. Any error in HSE06's gap passes into these energies. This capture is at the level (+1/0), 3.91 eV above the valence-band top and 0.72 eV below the conduction-band bottom. That isn't among the levels above, since the state at a charge of 0 misses being stable by 0.06 eV where it comes nearest. In that state the electron traps itself. 79% of its orbital is on one Ti, with 6% on another Ti nearby. The first Ti's 6 bonds to O, of 1.88 to 2.16 Å, lengthen by between 0.02 and 0.10 Å.", "With the Fermi level at the valence-band top, the formation energy is 1.93 eV at a charge of 0. By these runs that charge is never stable.", "H₂ is taken as no richer than at 1000 K and 1 bar, and all else is at 0 K. Steam and hydrogen's other gaseous compounds are counted only as solids at 0 K, so in a crystal that hydrogen reduces easily the true formation energy is higher. With the Fermi level less than 1.99 eV above the valence-band top its energy is below zero, so it would form until it had pushed the Fermi level back."]}, "run_times": {"this_property": ["Our DFT code, r²SCAN single point (44 atoms, 24 k-points): 7 s on 16 vCPUs (AMD EPYC).", "Our DFT code, HSE06 single point with band energies (44 atoms, 12 k-points, bands at 5 k-points): 4.2 min on 16 vCPUs (AMD EPYC).", "Our DFT code, r²SCAN single point with band energies (44 atoms, 48 k-points, bands at 4 k-points): 13 s on 16 vCPUs (AMD EPYC).", "Our DFT code, r²SCAN DFPT Γ-point phonons, permittivity and Born charges with their ground state (44 atoms, 24 k-points, further k-points of its own for the field's response): 12 min on 16 vCPUs (Intel Xeon).", "pydefect, finite-size charge corrections, 18 runs: 2 to 3 s each on 4 vCPUs, summing to 42 s.", "Its runs, timed or not, include those on the perfect crystal, and any on an element, but not those behind its hull of competing phases."]}}